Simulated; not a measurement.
{"formula": "Ba2Ag2Au15", "space_group": "R-3m", "property": "orbital make-up of the electronic states", "method": {"name": "r²SCAN, with Löwdin's projections of the states", "program": "our DFT code", "known_error": "In our tests on 61 crystals, our DFT code and VASP agreed within 0.05 eV on a centre and 1 point on a share nine times in ten, but another choice of orbitals often changes a share by 10 to 60% of itself, and typically moves a centre by 0.1 eV, or by 0.3 for an early metal's d and 0.7 for a metal's p."}, "notes": ["Our DFT code projects the states on free atoms' orbitals, made orthogonal by Löwdin's method, and our own script averages over energy, so counts and shares are approximate.", "A shell's centre is the mean energy of the middle 80% of its filled states, over all its element's atoms, and its marks are the means around their 10% and 90% points. Its count includes its share of the bonds, so a formally empty shell has one too.", "Energies are from the Fermi level, and states are counted down to −12 eV, or −17 for Ba 5p. A shell may have gaps between its marks, so its centre is a mean and needn't be a level. Weight in a distant band can pull a mark far out, and the centre too.", "Densities of states are of both spins, and are converged to about 5%, except beside narrow peaks and in dips. Those at the Fermi level are averaged over about 0.1 eV, so beside a steep edge they take in its tail.", "The empty d shell of Ba is projected on for the shares, and not for the counts.", "The d shell of Ba is wide enough to take in part of the neighbours' states, so its weight at the Fermi level can be too high.", "These states are calculated without spin–orbit coupling, which would split Au 5d and Ba 5p."], "caution": "Some of these results are doubtful; see the notes after them.", "values": {"filled_shells": {"Ba 5p": {"electrons_per_atom": 6.0, "centre_eV": -13.7, "lower_mark_eV": -13.8, "upper_mark_eV": -13.2}, "Ag 4d": {"electrons_per_atom": 9.9, "centre_eV": -4.54, "lower_mark_eV": -5.9, "upper_mark_eV": -3.3}, "Au 5d": {"electrons_per_atom": 9.8, "centre_eV": -4.43, "lower_mark_eV": -6.3, "upper_mark_eV": -2.7}}, "states_at_the_fermi_level_per_eV_per_atom": 0.2, "mean_states_per_eV_per_atom_in_ranges_from_the_fermi_level": {"−1.5 to 0 eV": 0.25, "−0.3 to 0 eV": 0.27, "0 to 0.3 eV": 0.25, "0 to 1.5 eV": 0.36}, "shares_at_the_fermi_level_percent": {"Au 5d": 22, "Ba 5d": 15, "Ag 4d": 1, "the rest": 62}, "states_at_the_fermi_level_per_eV_per_atom_of_its_element": {"Ba 5d": 0.28, "Ag 4d": 0.018, "Au 5d": 0.058}}, "structure": {"cell": {"a": 9.728, "c": 14.207}, "sites": [["Ba", "6c", 0, 0, 0.3413], ["Ag", "6c", 0, 0, 0.0966], ["Au", "9d", 0.5, 0, 0.5], ["Au", "18f", 0.2989, 0, 0], ["Au", "18h", 0.1662, 0.8338, 0.487]], "relaxed_in": "r²SCAN", "starting_structure": "a calculated one from the Alexandria database"}, "ground_state": {"method": "r²SCAN", "program": "our DFT code", "energy_above_hull_meV_per_atom": 6, "magnetic_order": "none"}, "notes_on_the_results": {"notes": ["Within 1.5 eV of the Fermi level the density of states, per eV and atom and averaged over about 0.1 eV, is highest (0.48) at +1.05 eV. Within 1.5 eV of the Fermi level it is lowest (0.20) at the Fermi level.", "The rest of the states lies in shells that aren't named, such as most elements' outer s, or in no orbital, as between the atoms. At the Fermi level it is so large that the named shells are a poor description. Most metals' empty p shells aren't projected on, so their neighbours' counts and shares take in part of that weight."]}, "run_times": {"this_property": ["Our DFT code, r²SCAN single point with density of states, 2 runs (19 atoms, 5×5×5 k-mesh, 9×9×9 k-mesh for the density of states): 37 to 93 s each on 16 vCPUs.", "Of these, the runs added for the analysis of the shells (methods run: r²SCAN) used 9.9 vCPU-minutes.", "Of these, the runs added for the analysis of the Fermi level (methods run: r²SCAN) used 25 vCPU-minutes.", "A calculation may also rest on runs that weren't added for it."]}}